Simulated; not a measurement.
{"formula": "Sr5Nb4O15", "space_group": "P-3c1", "property": "relaxed structure and ground state", "method": {"name": "RPBE", "program": "dft", "in_general": "The crystal is relaxed with density functional theory in a plane-wave PAW code, using RPBE, a GGA functional, with spin. DFT starts from a learned potential's guess (PET-MAD or PET-OMat) where that lies near the starting structure, and from the starting structure too where the guess goes far. A few collinear magnetic orders are tried wherever a moment survives, and the relaxation keeps the starting symmetry unless such an order lowers it. All this is at 0 K, for perfectly ordered crystals, without zero-point energy, spin–orbit coupling, a Hubbard U or long-range dispersion forces."}, "values": {"volume_Å3_per_atom": 14.08, "density_g_per_cm3": 5.16, "formation_energy_eV_per_atom": -2.761, "band_gap_eV": 2.94, "least_direct_gap_eV": 2.98, "magnetic_order": "none"}, "structure": {"cell": {"a": 5.759, "c": 23.531}, "sites": [["Sr", "2a", 0, 0, 0.25], ["Sr", "4d", "1/3", "2/3", 0.029], ["Sr", "4d", "1/3", "2/3", 0.3573], ["Nb", "4c", 0, 0, 0.0918], ["Nb", "4d", "1/3", "2/3", 0.1977], ["O", "6f", 0.456, 0, 0.25], ["O", "12g", 0.0945, 0.3271, 0.4432], ["O", "12g", 0.1192, 0.3345, 0.6548]], "relaxed_in": "RPBE", "starting_structure": "a measured one from the Crystallography Open Database", "before_relaxation": {"space_group": "P-3c1", "cell": {"a": 5.666, "c": 22.968}, "sites": [["Sr", "2a", 0, 0, 0.25], ["Sr", "4d", "1/3", "2/3", 0.0311], ["Sr", "4d", "1/3", "2/3", 0.3578], ["Nb", "4c", 0, 0, 0.0908], ["Nb", "4d", "1/3", "2/3", 0.1972], ["O", "6f", 0.4639, 0, 0.25], ["O", "12g", 0.1096, 0.3327, 0.4443], ["O", "12g", 0.1252, 0.3339, 0.6535]]}}, "measured": ["Measured at an unlisted temperature: a = 5.666 Å and c = 22.968 Å (Teneze et al., Zeitschrift für Kristallographie - New Crystal Structures 215, 11, 2000; COD 8101224). The relaxed volume is 5.8% larger. In the measured cell, the relaxed fractional coordinates put every atom within 0.08 Å of its measured place."], "notes_on_the_results": {"notes": ["Relaxed Sr₅Nb₄O₁₅: space group P-3c1, 48 atoms in the primitive cell, 14.08 Å³ per atom, 5.16 g/cm³", "Neighbours: Sr1 has 12 O (3 at 2.63, 6 at 2.81 and 3 at 3.13 Å) [SrO₁₂ cuboctahedron]. Sr2 has 6 O (3 at 2.57 and 3 at 2.66 Å) [6 more O at 3.34 to 3.40 Å]. Sr3 has 12 O (6 at 2.62 to 2.67 and 6 at 3.03 to 3.17 Å) [distorted SrO₁₂ cuboctahedron]. Nb1 has 6 O (3 at 1.87 and 3 at 2.25 Å) [NbO₆ octahedron, uneven bonds, angles 81 to 102°]. Nb2 has 6 O (3 at 1.96 and 3 at 2.08 Å) [NbO₆ octahedron, angles 87 to 96°]. O1 has 2 Nb at 2.08 Å (166° apart) and 4 Sr (1 at 2.63, 2 at 3.03 and 1 at 3.13 Å). O2 has 1 Nb at 1.87 Å and 3 Sr (1 at 2.57, 1 at 2.66 and 1 at 2.67 Å). O3 has 2 Nb at 1.96 and 2.25 Å (162° apart) and 3 Sr (1 at 2.62, 1 at 2.81 and 1 at 3.17 Å). The shortest Sr–Nb distance is 3.53 Å and Sr–Sr 3.59 Å.", "Formation energy: −2.761 eV per atom, from fcc Sr (space group Fm-3m, ferromagnetic in RPBE, unlike the real metal), bcc Nb (space group Im-3m) and O₂ molecules.", "Magnetism: no moments survive from a start with parallel spins.", "Band gap (RPBE): 2.94 eV, indirect, from M to Γ. The least direct gap is 2.98 eV, at Γ."]}, "run_times": {"this_calculation": ["The learned potential PET-MAD, first guess at the structure, which DFT may not use (48 atoms): 15 s on 4 vCPUs (AMD EPYC).", "RPBE single point (48 atoms, 16 k-points, spin-polarised): 19 s on 4 vCPUs (AMD EPYC).", "RPBE single point (48 atoms, 98 k-points): 11 s on 16 vCPUs (AMD EPYC).", "RPBE relaxation (48 atoms, 16 k-points, 9 steps): 12 s on 16 vCPUs (AMD EPYC).", "RPBE single point with band energies, 2 runs (48 atoms, 16 k-points): 17 s (bands at 27 k-points) and 22 s (bands at 26 k-points) on 16 vCPUs (AMD EPYC).", "Together these used 19 vCPU-minutes."]}}